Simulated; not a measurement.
{"material": "β-Al₀.₂₅Ga₁.₇₅O₃/β-Al₁.₅In₀.₅O₃ on β-Ga₂O₃(001)", "family": "junctions of β-Ga₂O₃'s alloys", "design": {"substrate": "beta-Ga2O3", "face": "001", "first": "beta-Al0.25Ga1.75O3", "second": "beta-Al1.5In0.5O3"}, "junction": "β-Al₀.₂₅Ga₁.₇₅O₃/β-Al₁.₅In₀.₅O₃ on β-Ga₂O₃(001)", "structure": "β-gallia", "substrate": "β-Ga₂O₃", "face": "(001)", "method": {"program": "dft", "version": "0.2.0 for most permittivities and relaxations of superlattices", "settings": "PAW at 520 eV. Each layer is relaxed in r²SCAN as a strained bulk crystal. Its band edges are those of a dielectric-dependent hybrid, which is PBE0 with its share of exact exchange set once to the inverse of the layer's electronic permittivity in r²SCAN. r²SCAN adds the shifts from a finer k-mesh and from spin–orbit coupling. The potentials at the atoms of an r²SCAN superlattice line up the two layers, whose middles are held while the interfaces relax, and the barriers are the mean of its two interfaces'."}, "check_against_measurements": {"summary": "The barrier for electrons was compared with 10 measured junctions of β-(Al,Ga)₂O₃ on β-Ga₂O₃ (Bhuiyan et al., 2020, 2021 and 2023; Wakabayashi et al., 2018), each a valence offset from photoemission plus measured gaps, with up to 52% Al, which was rounded to eighths. Its mean error was 0.07 eV in a value and 0.12 eV in a change between two junctions, but nine of the ten come from one laboratory and are uncertain by 0.15 to 0.2 eV, and four are on (100), which isn't offered here since its calculated value depends by up to 0.2 eV on where the alloy's cell is cut. The barrier for holes, on which the type of alignment rests, failed its check, and the face's effect, alloys with In or more Al, other substrates and the gaps are unchecked.", "properties": {"barrier for electrons": {"bar": "met", "least_change_taken_as_resolved": "0.2 eV"}}, "failed": {"barrier for holes": "an error in a change of 0.133 eV, against a bar of 0.06 and 0.125 for predicting no change"}}, "warnings": "An alloy is one small ordered cell, the interfaces are undoped, and the atoms don't vibrate. Whether a layer could be grown, or would relax its strain, separate or take another structure, is untested.", "definitions": "The barrier for electrons is the second layer's conduction edge less the first's, and that for holes is the first's valence edge less the second's. Of the four methods, the last is the result, and the only one that the check against measurements speaks of. The substrate only sets the lattice in the plane. Strain is positive under tension, against a lattice that in an alloy is interpolated linearly between calculated ones.", "barriers_from_the_first_layer_into_the_second_eV": {"r²SCAN": {"electrons": 0.562, "holes": -0.016}, "HSE06": {"electrons": 0.449, "holes": 0.017}, "dielectric-dependent hybrid": {"electrons": 0.585, "holes": 0.29}, "that hybrid with spin–orbit coupling": {"electrons": 0.585, "holes": 0.291}}, "calculated_alignment": "straddling (type I)", "layers": [{"material": "β-Al₀.₂₅Ga₁.₇₅O₃", "is_an_ordered_model_of_an_alloy": true, "strains_along_the_cell_vectors_in_the_plane_percent": [0.46, 0.53], "principal_strains_in_the_plane_percent": [0.46, 0.53], "strain_along_the_growth_percent": -0.31, "mean_bonds_A": {"Al–O": 1.949, "Ga–O": 1.999, "Ga–O in tetrahedra": 1.846}, "electronic_permittivity_r2scan": 3.67, "share_of_exact_exchange": 0.272, "orbitals_of_the_edges_r2scan": {"valence": {"O 2p": 0.985, "Ga 4p": 0.006, "Ga 3d": 0.006}, "conduction": {"O 2s": 0.313, "O 2p": 0.026, "Al 3s": 0.04, "Ga 4s": 0.609, "Ga 4p": 0.011}}, "gap_eV": {"r²SCAN": 3.146, "HSE06": 4.284, "dielectric-dependent hybrid": 5.231, "that hybrid with spin–orbit coupling": 5.231}, "structure_before_relaxing_A": {"symbols": ["O", "O", "O", "O", "O", "O", "O", "O", "O", "O", "O", "O", "Al", "Ga", "Ga", "Ga", "Ga", "Ga", "Ga", "Ga"], "cell": [[12.254, 0.0, 0.0], [0.0, 3.039, 0.0], [-1.379751, 0.0, 5.600458]], "positions": [[1.870137, 0.0, 0.61605], [7.997137, 1.5195, 0.61605], [5.723388, 0.0, 1.439318], [11.850388, 1.5195, 1.439318], [9.531107, 0.0, 2.4474], [3.404107, 1.5195, 2.4474], [1.343142, 0.0, 3.153058], [7.470142, 1.5195, 3.153058], [5.150861, 0.0, 4.16114], [-0.976139, 1.5195, 4.16114], [9.004112, 0.0, 4.984407], [2.877112, 1.5195, 4.984407], [7.654398, 0.0, 1.758544], [1.527398, 1.5195, 1.758544], [3.219851, 0.0, 3.841914], [9.346851, 1.5195, 3.841914], [10.868291, 0.0, 1.148094], [4.741291, 1.5195, 1.148094], [0.005958, 0.0, 4.452364], [6.132958, 1.5195, 4.452364]]}, "structure_after_relaxing_A": {"symbols": ["O", "O", "O", "O", "O", "O", "O", "O", "O", "O", "O", "O", "Al", "Ga", "Ga", "Ga", "Ga", "Ga", "Ga", "Ga"], "cell": [[12.254, 0.0, 0.0], [0.0, 3.039, 0.0], [-1.396486, 0.0, 5.599711]], "positions": [[1.843575, 0.0, 0.601526], [7.944416, 1.5195, 0.662049], [5.793474, 0.0, 1.457774], [11.838712, 1.5195, 1.433347], [9.459689, 0.0, 2.403429], [3.411451, 1.5195, 2.442727], [1.345476, 0.0, 3.159349], [7.452186, 1.5195, 3.119068], [5.154377, -0.0, 4.171498], [-1.017407, 1.5195, 4.142018], [8.970772, 0.0, 4.974599], [2.899218, 1.5195, 5.010889], [7.633197, -0.0, 1.765073], [1.512568, 1.5195, 1.756513], [3.24458, 0.0, 3.853358], [9.325012, 1.5195, 3.817096], [10.842099, -0.0, 1.146138], [4.790543, 1.5195, 1.178612], [-0.018542, 0.0, 4.432052], [6.149741, 1.5195, 4.47]]}}, {"material": "β-Al₁.₅In₀.₅O₃", "is_an_ordered_model_of_an_alloy": true, "strains_along_the_cell_vectors_in_the_plane_percent": [-0.24, 0.13], "principal_strains_in_the_plane_percent": [-0.24, 0.13], "strain_along_the_growth_percent": 0.71, "mean_bonds_A": {"In–O": 2.14, "Al–O": 1.969, "Al–O in tetrahedra": 1.774}, "electronic_permittivity_r2scan": 3.22, "share_of_exact_exchange": 0.311, "orbitals_of_the_edges_r2scan": {"valence": {"O 2p": 0.969, "Al 3p": 0.02}, "conduction": {"O 2s": 0.283, "O 2p": 0.092, "In 5s": 0.323, "In 5p": 0.02, "Al 3s": 0.275, "Al 3p": 0.008}}, "gap_eV": {"r²SCAN": 3.691, "HSE06": 4.75, "dielectric-dependent hybrid": 6.106, "that hybrid with spin–orbit coupling": 6.107}, "structure_before_relaxing_A": {"symbols": ["O", "O", "O", "O", "O", "O", "O", "O", "O", "O", "O", "O", "In", "Al", "In", "Al", "Al", "Al", "Al", "Al"], "cell": [[12.254, 0.0, 0.0], [0.0, 3.039, 0.0], [-1.300396, 0.0, 5.625467]], "positions": [[1.878866, 0.0, 0.618801], [8.005866, 1.5195, 0.618801], [5.743782, 0.0, 1.445745], [11.870782, 1.5195, 1.445745], [9.565785, 0.0, 2.458329], [3.438785, 1.5195, 2.458329], [1.387819, 0.0, 3.167138], [7.514819, 1.5195, 3.167138], [5.209822, 0.0, 4.179722], [-0.917178, 1.5195, 4.179722], [9.074737, 0.0, 5.006666], [2.947737, 1.5195, 5.006666], [7.679316, 0.0, 1.766397], [1.552316, 1.5195, 1.766397], [3.274288, 0.0, 3.859071], [9.401288, 1.5195, 3.859071], [10.884559, 0.0, 1.153221], [4.757559, 1.5195, 1.153221], [0.069045, 0.0, 4.472247], [6.196045, 1.5195, 4.472247]]}, "structure_after_relaxing_A": {"symbols": ["O", "O", "O", "O", "O", "O", "O", "O", "O", "O", "O", "O", "In", "Al", "In", "Al", "Al", "Al", "Al", "Al"], "cell": [[12.254, 0.0, 0.0], [0.0, 3.039, 0.0], [-1.246663, 0.0, 5.663421]], "positions": [[1.683482, 0.0, 0.548775], [8.047202, 1.5195, 0.525741], [5.556255, 0.0, 1.445821], [11.84022, 1.5195, 1.429477], [9.773254, 0.0, 2.567718], [3.308078, 1.5195, 2.236022], [1.234083, 0.0, 3.095703], [7.699259, 1.5195, 3.427398], [5.451082, 0.0, 4.217599], [-0.832883, 1.5195, 4.233943], [9.323855, 0.0, 5.114646], [2.960135, 1.5195, 5.13768], [7.696657, 0.0, 1.880711], [1.418769, 1.5195, 1.678308], [3.31068, 0.0, 3.78271], [9.588568, 1.5195, 3.985113], [10.962471, 0.0, 1.193935], [4.691113, 1.5195, 1.126756], [0.044866, 0.0, 4.469486], [6.316225, 1.5195, 4.536665]]}}], "superlattice": {"thicknesses_A": {"β-Al₀.₂₅Ga₁.₇₅O₃": 14.0, "β-Al₁.₅In₀.₅O₃": 14.2}, "atoms_held": [1, 4, 7, 10, 13, 16, 19, 21, 23, 25, 26, 28, 31, 34, 37, 39, 41, 44, 46, 48, 51, 53, 54, 56, 58, 60, 63, 66, 69, 72, 75, 78, 80, 82, 85, 88, 91, 93, 95, 98], "structure_before_relaxing_A": {"symbols": ["O", "O", "O", "O", "O", "O", "O", "O", "O", "O", "O", "O", "O", "O", "O", "O", "O", "O", "O", "O", "O", "O", "O", "O", "O", "O", "O", "O", "O", "O", "Al", "Al", "Al", "Ga", "Ga", "Ga", "Ga", "Ga", "Ga", "Ga", "Ga", "Ga", "Ga", "Ga", "Ga", "Ga", "Ga", "Ga", "Ga", "Ga", "O", "O", "O", "O", "O", "O", "O", "O", "O", "O", "O", "O", "O", "O", "O", "O", "O", "O", "O", "O", "O", "O", "O", "O", "O", "O", "O", "O", "O", "O", "In", "In", "Al", "Al", "In", "In", "In", "Al", "Al", "Al", "Al", "Al", "Al", "Al", "Al", "Al", "Al", "Al", "Al", "Al"], "cell": [[12.254, 0.0, 0.0], [0.0, 3.039, 0.0], [5.646128, 0.0, 28.15783]], "positions": [[1.843575, 0.0, 0.601526], [12.701089, 0.0, 6.201237], [11.304603, 0.0, 11.800948], [7.944416, 1.5195, 0.662049], [6.54793, 1.5195, 6.26176], [5.151444, 1.5195, 11.861471], [5.793474, 0.0, 1.457774], [4.396988, 0.0, 7.057485], [3.000502, 0.0, 12.657196], [11.838712, 1.5195, 1.433347], [10.442226, 1.5195, 7.033058], [9.04574, 1.5195, 12.632769], [9.459689, 0.0, 2.403429], [8.063203, 0.0, 8.00314], [6.666717, 0.0, 13.602851], [3.411451, 1.5195, 2.442727], [2.014965, 1.5195, 8.042438], [12.872479, 1.5195, 13.642149], [1.345476, 0.0, 3.159349], [12.20299, 0.0, 8.75906], [7.452186, 1.5195, 3.119068], [6.0557, 1.5195, 8.718779], [5.154377, 0.0, 4.171498], [3.757891, 0.0, 9.771209], [11.236593, 1.5195, 4.142018], [9.840107, 1.5195, 9.741729], [8.970772, 0.0, 4.974599], [7.574286, 0.0, 10.57431], [2.899218, 1.5195, 5.010889], [13.756732, 1.5195, 10.6106], [7.633197, 0.0, 1.765073], [6.236711, 0.0, 7.364784], [4.840225, 0.0, 12.964495], [1.512568, 1.5195, 1.756513], [12.370082, 1.5195, 7.356224], [10.973596, 1.5195, 12.955935], [3.24458, 0.0, 3.853358], [14.102094, 0.0, 9.453069], [9.325012, 1.5195, 3.817096], [7.928526, 1.5195, 9.416807], [10.842099, 0.0, 1.146138], [9.445613, 0.0, 6.745849], [8.049127, 0.0, 12.34556], [4.790543, 1.5195, 1.178612], [3.394057, 1.5195, 6.778323], [14.251571, 1.5195, 12.378034], [12.235458, 0.0, 4.432052], [10.838972, 0.0, 10.031763], [6.149741, 1.5195, 4.47], [4.753255, 1.5195, 10.069711], [9.822935, 0.0, 17.379763], [8.576272, 0.0, 23.043184], [3.932655, 1.5195, 17.356729], [14.939992, 1.5195, 23.02015], [13.695708, 0.0, 18.276809], [12.449045, 0.0, 23.94023], [7.725673, 1.5195, 18.260465], [6.47901, 1.5195, 23.923886], [5.658707, 0.0, 19.398706], [16.666044, 0.0, 25.062127], [11.447531, 1.5195, 19.06701], [10.200868, 1.5195, 24.730431], [10.620199, 0.0, 14.26327], [9.373536, 0.0, 19.926691], [8.126873, 0.0, 25.590112], [4.831375, 1.5195, 14.594965], [15.838712, 1.5195, 20.258386], [14.592049, 1.5195, 25.921807], [14.837198, 0.0, 15.385166], [13.590535, 0.0, 21.048587], [12.343872, 0.0, 26.712008], [8.553233, 1.5195, 15.40151], [7.30657, 1.5195, 21.064931], [6.059907, 1.5195, 26.728352], [6.455971, 0.0, 16.282213], [5.209308, 0.0, 21.945634], [16.216645, 0.0, 27.609055], [12.346251, 1.5195, 16.305247], [11.099588, 1.5195, 21.968668], [9.852925, 1.5195, 27.632089], [15.83611, 0.0, 18.711699], [14.589447, 0.0, 24.37512], [9.558222, 1.5195, 18.509296], [8.311559, 1.5195, 24.172717], [12.696796, 0.0, 14.950277], [11.450133, 0.0, 20.613698], [10.20347, 0.0, 26.277119], [6.720684, 1.5195, 15.15268], [5.474021, 1.5195, 20.816101], [16.481358, 1.5195, 26.479522], [6.847924, 0.0, 18.024923], [5.601261, 0.0, 23.688344], [12.830566, 1.5195, 17.957744], [11.583903, 1.5195, 23.621165], [9.430982, 0.0, 15.637053], [8.184319, 0.0, 21.300474], [6.937656, 0.0, 26.963895], [3.448341, 1.5195, 15.704232], [14.455678, 1.5195, 21.367653], [13.209015, 1.5195, 27.031074]]}, "structure_after_relaxing_A": {"symbols": ["O", "O", "O", "O", "O", "O", "O", "O", "O", "O", "O", "O", "O", "O", "O", "O", "O", "O", "O", "O", "O", "O", "O", "O", "O", "O", "O", "O", "O", "O", "Al", "Al", "Al", "Ga", "Ga", "Ga", "Ga", "Ga", "Ga", "Ga", "Ga", "Ga", "Ga", "Ga", "Ga", "Ga", "Ga", "Ga", "Ga", "Ga", "O", "O", "O", "O", "O", "O", "O", "O", "O", "O", "O", "O", "O", "O", "O", "O", "O", "O", "O", "O", "O", "O", "O", "O", "O", "O", "O", "O", "O", "O", "In", "In", "Al", "Al", "In", "In", "In", "Al", "Al", "Al", "Al", "Al", "Al", "Al", "Al", "Al", "Al", "Al", "Al", "Al"], "cell": [[12.254, 0.0, 0.0], [0.0, 3.039, 0.0], [5.646128, 0.0, 28.15783]], "positions": [[1.765373, -0.0, 0.503037], [12.701089, 0.0, 6.201237], [11.255594, -0.0, 11.803906], [7.94864, 1.5195, 0.667946], [6.54793, 1.5195, 6.26176], [5.199708, 1.5195, 11.907251], [5.821336, 0.0, 1.476975], [4.396988, 0.0, 7.057485], [3.075909, 0.0, 12.709232], [11.833209, 1.5195, 1.480273], [10.442226, 1.5195, 7.033058], [8.996625, 1.5195, 12.589994], [9.470109, 0.0, 2.401458], [8.063203, 0.0, 8.00314], [6.729936, 0.0, 13.716472], [3.390246, 1.5195, 2.436087], [2.014965, 1.5195, 8.042438], [12.88904, 1.5195, 13.504752], [1.341983, -0.0, 3.1425], [12.20299, 0.0, 8.75906], [7.462055, 1.5195, 3.13117], [6.0557, 1.5195, 8.718779], [5.146494, -0.0, 4.162413], [3.757891, 0.0, 9.771209], [11.233128, 1.5195, 4.166573], [9.840107, 1.5195, 9.741729], [8.970772, 0.0, 4.974599], [7.546597, -0.0, 10.571471], [2.899218, 1.5195, 5.010889], [13.784446, 1.5195, 10.609121], [7.655881, 0.0, 1.786616], [6.236711, 0.0, 7.364784], [4.937358, 0.0, 13.049167], [1.509512, 1.5195, 1.689304], [12.370082, 1.5195, 7.356224], [10.888871, 1.5195, 12.944275], [3.215733, -0.0, 3.850169], [14.102094, 0.0, 9.453069], [9.336325, 1.5195, 3.821937], [7.928526, 1.5195, 9.416807], [10.863136, 0.0, 1.143337], [9.445613, 0.0, 6.745849], [8.007433, -0.0, 12.351587], [4.811852, 1.5195, 1.243794], [3.394057, 1.5195, 6.778323], [14.343101, 1.5195, 12.342063], [12.235458, 0.0, 4.432052], [10.831973, -0.0, 10.029596], [6.149741, 1.5195, 4.47], [4.771514, 1.5195, 10.096923], [9.794609, -0.0, 17.374479], [8.576272, 0.0, 23.043184], [3.982912, 1.5195, 17.349283], [14.939992, 1.5195, 23.02015], [13.695708, 0.0, 18.276809], [12.441779, -0.0, 23.936287], [7.725673, 1.5195, 18.260465], [6.481417, 1.5195, 23.936416], [5.658707, 0.0, 19.398706], [16.656226, -0.0, 25.038274], [11.447531, 1.5195, 19.06701], [10.213139, 1.5195, 24.754004], [10.670482, 0.0, 14.354702], [9.373536, 0.0, 19.926691], [8.14214, 0.0, 25.591469], [4.806222, 1.5195, 14.431224], [15.838712, 1.5195, 20.258386], [14.57341, 1.5195, 25.924366], [14.890355, 0.0, 15.440604], [13.590535, 0.0, 21.048587], [12.38007, 0.0, 26.754122], [8.499481, 1.5195, 15.351884], [7.30657, 1.5195, 21.064931], [6.0474, 1.5195, 26.733487], [6.408414, -0.0, 16.266714], [5.209308, 0.0, 21.945634], [16.160165, -0.0, 27.506306], [12.329635, 1.5195, 16.339019], [11.099588, 1.5195, 21.968668], [9.872854, 1.5195, 27.679584], [15.83611, 0.0, 18.711699], [14.55576, -0.0, 24.37865], [9.558222, 1.5195, 18.509296], [8.326675, 1.5195, 24.181589], [12.782721, 0.0, 15.024344], [11.450133, 0.0, 20.613698], [10.231424, 0.0, 26.32155], [6.636557, 1.5195, 15.123731], [5.474021, 1.5195, 20.816101], [16.471995, 1.5195, 26.407895], [6.835172, -0.0, 18.018022], [5.601261, 0.0, 23.688344], [12.83688, 1.5195, 17.973987], [11.583903, 1.5195, 23.621165], [9.392148, -0.0, 15.643315], [8.184319, 0.0, 21.300474], [6.943321, -0.0, 26.941497], [3.520727, 1.5195, 15.671373], [14.455678, 1.5195, 21.367653], [13.23431, 1.5195, 27.118478]]}}, "run_times": ["r²SCAN relaxation of a strained layer in the DFT code, 2 runs (20 atoms): 19 to 27 s each on 16 vCPUs (AMD EPYC).", "r²SCAN bands and permittivity of a strained layer in the DFT code, 2 runs (20 atoms): 83 s each on 16 vCPUs (AMD EPYC, Intel Xeon).", "r²SCAN, HSE06, dielectric-dependent hybrid and spin–orbit levels of a strained layer in the DFT code, 2 runs (20 atoms): 45 to 134 s each on 16 vCPUs (AMD EPYC, Intel Xeon).", "r²SCAN relaxation of the superlattice (100 atoms): 61 s on 16 vCPUs (AMD EPYC)."]}